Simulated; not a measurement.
{"formula": "Cu2CdSnS4", "space_group": "I-42m", "property": "electric field gradients and quadrupole couplings", "method": {"name": "r²SCAN", "program": "dft", "known_error": "In our tests on 74 crystals, 83 quadrupole couplings of various elements lay typically 10% from the measured ones, and within 25% four times in five, though small ones can be far off."}, "notes": ["The gradients are for atoms at rest. Vzz is the tensor's principal value of largest size. A coupling is the size of eQVzz/h, for the isotope's tabulated quadrupole moment Q (Stone, IAEA, INDC(NDS)-0833, 2021).", "Spin–orbit coupling is left out, which can move the gradients at and beside Sn. In our tests it moved some heavy elements' by next to nothing, and Bi's in Bi₂Se₃ by over half.", "The remaining notes are on the crystal's structure and ground state.", "The ground state's two gaps alone don't show whether spin–orbit coupling has inverted the bands.", "r²SCAN puts Cu's and Ag's filled d levels too high, so such a compound's gap is typically 0.6 to 1.1 eV too narrow, and can close."], "structure": {"cell": {"a": 5.583, "c": 10.879}, "sites": [["Cu", "4d", 0, 0.5, 0.25], ["Cd", "2a", 0, 0, 0], ["Sn", "2b", 0, 0, 0.5], ["S", "8i", 0.2415, 0.2415, 0.3603]], "relaxed_in": "r²SCAN", "starting_structure": "a calculated one from the Materials Project"}, "values": {"sites": {"Cu": {"Vzz_1e21_V_per_m2": -0.31, "asymmetry": 0.0, "Vzz_axis": "along c", "isotope": "63Cu", "quadrupole_coupling_size_MHz": 1.67, "highest_NQR_line_MHz": 0.834}, "Cd": {"Vzz_1e21_V_per_m2": 1.45, "asymmetry": 0.0}, "Sn": {"Vzz_1e21_V_per_m2": -1.49, "asymmetry": 0.0}, "S": {"Vzz_1e21_V_per_m2": 10.3, "asymmetry": 0.24, "isotope": "33S", "quadrupole_coupling_size_MHz": 17.3, "highest_NQR_line_MHz": 8.71}}}, "ground_state": {"method": "r²SCAN", "program": "dft", "energy_above_hull_meV_per_atom": 6, "magnetic_order": "none"}, "notes_on_the_results": {"notes": ["By Löwdin's projections, Cu's d orbitals hold 9.80 electrons, and dxy + dx²−y² − (dxz + dyz)/2 − dz² is −0.03, with z along the axis of Vzz. These counts move charge from anions to cations, so they compare only between sites with like neighbours, and to about 0.03 electron. A positive imbalance makes Vzz more positive, but uneven p orbitals, which aren't counted, often outweigh it."]}, "run_times": {"this_property": ["r²SCAN single point with electric field gradients (8 atoms, 245 k-points): 12 s on 4 vCPUs (AMD EPYC).", "r²SCAN single point (8 atoms, 245 k-points): 12 s on 4 vCPUs (AMD EPYC).", "Together these used 96 vCPU-seconds."]}}